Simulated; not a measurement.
{"material": "amorphous Ti₄₄Si₃₃Ta₂₃ oxide", "nominal_atomic_percent": {"O": 67.9, "Si": 10.59, "Ta": 7.38, "Ti": 14.13}, "how_its_cells_were_made": "The learned potential PET-MAD-S 1.6 cooled 6 melts of about 100 atoms (starting temperature 3600 to 4300 K) at 80 to 94 K/ps, with its pressure corrected to DFT's, to 45% of their starting temperature, and then to 300 K in a few ps. VASP, in r²SCAN+rVV10 without spin, then relaxed each glass's atoms and volume at 0 K. Springs kept the hot anions from pairing. So fast a quench leaves more disorder than a real glass has, and the composition may really crystallise or unmix.", "cell": "Number 2 of 6. One cell's values scatter about the glass's.", "atoms_in_the_cell": {"O": 68, "Si": 10, "Ta": 8, "Ti": 14}, "structure": {"method": "A learned potential's quench, last relaxed in r²SCAN+rVV10 by our DFT code.", "cubic_cell_side_angstrom": 11.156, "positions_angstrom": {"O": [[2.33, 5.72, 6.76], [11.06, 4.53, 1.02], [7.37, 5.24, 8.15], [7.03, 6.74, 2.93], [4.98, 4.89, 3.18], [0.1, 1.15, 4.6], [3.68, 9.93, 3.84], [4.64, 3.27, 0.81], [9.43, 10.18, 5.11], [0.74, 3.0, 3.04], [0.91, 4.52, 8.48], [10.78, 5.25, 5.99], [1.7, 3.19, 5.49], [5.49, 7.86, 7.77], [7.17, 5.31, 5.48], [8.67, 5.1, 10.39], [1.35, 2.4, 0.56], [0.77, 7.63, 1.03], [7.89, 7.53, 9.53], [7.47, 3.1, 0.61], [3.01, 8.44, 6.99], [0.43, 7.73, 6.03], [5.1, 10.0, 5.79], [5.87, 5.69, 0.84], [9.27, 7.09, 4.22], [4.96, 1.58, 5.42], [7.54, 8.57, 0.98], [2.08, 9.89, 1.64], [6.78, 3.02, 6.73], [7.41, 0.72, 5.44], [9.48, 10.02, 9.08], [5.24, 7.9, 10.71], [9.95, 9.12, 2.57], [0.59, 5.96, 3.29], [2.97, 0.5, 9.88], [9.24, 6.38, 1.47], [6.75, 2.99, 4.13], [4.74, 7.31, 5.26], [8.41, 11.03, 0.25], [9.79, 6.25, 8.34], [0.59, 10.45, 10.71], [11.0, 0.1, 1.79], [7.57, 9.69, 6.84], [1.14, 1.96, 7.8], [3.47, 2.56, 7.78], [6.57, 10.1, 9.44], [4.5, 10.47, 0.27], [4.59, 10.99, 8.17], [10.61, 1.17, 9.71], [8.81, 0.61, 3.09], [7.06, 9.35, 4.23], [9.86, 8.67, 11.12], [6.27, 1.23, 1.56], [3.32, 6.48, 0.58], [0.99, 9.8, 3.96], [2.5, 7.75, 3.15], [5.01, 8.29, 2.46], [0.95, 7.65, 8.52], [2.62, 0.09, 6.38], [5.78, 1.79, 10.17], [2.63, 1.28, 3.88], [9.73, 2.36, 0.95], [5.06, 5.09, 6.96], [0.81, 10.47, 8.11], [8.36, 4.36, 2.68], [2.81, 8.67, 10.23], [2.39, 4.62, 1.8], [3.66, 6.48, 9.01]], "Si": [[6.6, 4.64, 6.87], [7.82, 10.3, 5.34], [3.76, 7.33, 10.37], [6.5, 2.06, 5.43], [2.33, 9.36, 3.15], [1.13, 3.63, 1.62], [8.39, 6.04, 9.1], [1.34, 2.17, 4.3], [10.89, 10.79, 9.27], [5.97, 2.44, 0.48]], "Ta": [[10.5, 10.83, 3.71], [0.35, 6.04, 7.6], [9.15, 4.51, 0.95], [3.95, 6.66, 7.07], [8.2, 9.24, 10.33], [6.82, 4.89, 3.69], [8.18, 1.21, 1.47], [5.82, 9.61, 7.53]], "Ti": [[10.88, 6.55, 4.76], [3.73, 0.32, 5.03], [5.25, 8.69, 4.27], [1.98, 3.48, 7.27], [8.67, 7.63, 2.59], [6.0, 7.56, 1.19], [1.75, 6.55, 2.02], [2.62, 0.97, 8.03], [5.08, 0.16, 9.93], [11.14, 1.26, 0.31], [4.37, 4.93, 1.44], [11.09, 9.25, 1.05], [1.32, 8.83, 7.25], [2.75, 10.23, 11.07]]}}, "density": {"method": "The volume that VASP's r²SCAN+rVV10 gave after the learned potential's quench.", "known_error": "It was 4% from the measured density (root mean square) in 45 oxide glasses and dense films.", "g_per_cm3": 4.17}, "thermal_conductivity": {"method": "Calculated by the harmonic theory of Allen and Feldman, in r²SCAN+rVV10 without spin, by our plane-wave PAW DFT code. That relaxed the cell's atoms again at its volume, to 0.003 eV/Å, and found its force constants by perturbation theory, at 500 eV and Γ. They were interpolated to 4×4×4 wavevectors, with the long-ranged forces of the Born charges. A mode's diffusivity sums its couplings to the others by the heat flux, and we gave that sum's delta function a Gaussian's standard deviation of 1.3 meV, which is four spacings of the lower half of the modes. The modes have Bose–Einstein statistics, and the structure is frozen at every temperature. Anharmonicity, the long free paths of sound waves, any electrons' heat and a film's interfaces are left out.", "known_error": "It usually reads low, and it failed its check on films. For about 55 bulk oxide glasses at room temperature, it gave a median 0.8 of the measured value, and 0.65 to 1.1 for eight in ten. About a quarter of those were measured as diffusivities, which we multiplied by our own heat capacities. For 19 oxide and nitride films the median was 0.8 too, but that range was 0.5 to 1.6, and it predicted the changes between one laboratory's films no better than assuming none. In–Zn and In–Ga–Zn oxides read 0.45 to 0.75, and no oxide of Hf or Zr could be checked. Other temperatures are nearly unchecked, and the cold values can be much lower still, as Si₃N₄'s was at 100 K.", "at_300_k_w_per_m_k": 0.648, "along_x_y_and_z_at_300_k_w_per_m_k": [0.65, 0.679, 0.617], "by_temperature_w_per_m_k": {"100 K": 0.322, "150 K": 0.442, "200 K": 0.53, "250 K": 0.597, "300 K": 0.648, "400 K": 0.72, "500 K": 0.764, "600 K": 0.792}}, "dielectric_response": {"method": "Perturbation theory in r²SCAN+rVV10 by our DFT code, on a shifted 2×2×2 mesh, with the ions' part from the harmonic modes at Γ. One soft mode can dominate that part in a cell.", "known_error": "These weren't themselves checked against measurements. In 356 oxide cells both constants were a median 2% above those of a method in VASP, whose static constant erred by about 25% against measured oxides. That one was 1.6 to 1.8 times too high for five of nine films with much La or Zr, and only 0.4 to 0.6 of the four highest measured constants, those of Nb₂O₅, SrTa₂O₆, LaLuO₃ and a bismuth borate.", "electronic_dielectric_constant": 3.53, "static_dielectric_constant": 10.8, "mean_born_charges_e": {"O": -2.12, "Si": 3.88, "Ta": 5.63, "Ti": 4.29}}, "run_times": ["r²SCAN+rVV10 relaxation, perturbation theory with a field and Allen–Feldman sums in our DFT code (100 atoms): 531 s on 16 vCPUs (AMD EPYC)."]}